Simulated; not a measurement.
{"formula": "Rh3PtZn4", "space_group": "P4/mmm", "property": "electric field gradients and quadrupole couplings", "method": {"name": "r²SCAN", "program": "dft", "known_error": "These runs use's own PAW data, which differ from the ground state's."}, "notes": ["The gradients are for atoms at rest. Vzz is the tensor's principal value of largest size. A coupling is the size of eQVzz/h, for the isotope's tabulated quadrupole moment Q (Stone, IAEA, INDC(NDS)-0833, 2021). A site's number counts its element's sites in the structure's order.", "Spin–orbit coupling is left out, which can move the gradients at and beside Pt. In our tests it moved some heavy elements' by next to nothing, and Bi's in Bi₂Se₃ by over half.", "We haven't compared a gradient at Pt with measurement, so the known error doesn't cover it."], "caution": "Some of these results are doubtful; see the notes after them.", "structure": {"cell": {"a": 3.001, "c": 11.969}, "sites": [["Rh", "1a", 0, 0, 0], ["Rh", "2g", 0, 0, 0.2473], ["Pt", "1b", 0, 0, 0.5], ["Zn", "2h", 0.5, 0.5, 0.1235], ["Zn", "2h", 0.5, 0.5, 0.3688]], "relaxed_in": "r²SCAN", "starting_structure": "a calculated one from the Alexandria database"}, "values": {"sites": {"Rh1": {"Vzz_1e21_V_per_m2": 0.15, "asymmetry": 0.0}, "Rh2": {"Vzz_1e21_V_per_m2": 1.28, "asymmetry": 0.0}, "Pt": {"Vzz_1e21_V_per_m2": -4.29, "asymmetry": 0.0, "Vzz_axis": "along c"}, "Zn1": {"Vzz_1e21_V_per_m2": 0.02}, "Zn2": {"Vzz_1e21_V_per_m2": 0.13, "asymmetry": 0.0, "isotope": "67Zn", "quadrupole_coupling_size_MHz": 0.371, "highest_NQR_line_MHz": 0.111}}}, "ground_state": {"method": "r²SCAN", "program": "dft", "energy_above_hull_meV_per_atom": 15, "magnetic_order": "none"}, "notes_on_the_results": {"notes": ["At Pt, a coarser mesh of k-points changes the gradient by 5%.", "By Löwdin's projections in the DFT code, Pt's d orbitals hold 9.32 electrons, and dxy + dx²−y² − (dxz + dyz)/2 − dz² is 0.00, with z along the axis of Vzz. These counts move charge from anions to cations, so they compare only between sites with like neighbours, and to about 0.03 electron. A positive imbalance makes Vzz more positive, but uneven p orbitals, which aren't counted, often outweigh it.", "The gradient at Pt is what is left of large parts that cancel.", "At Rh1, Rh2, Zn1 and Zn2, a coarser mesh of k-points may change the gradient by up to a quarter, or by 0.04 × 10²¹ V/m² where it is small.", "At Zn1 the asymmetry comes out as 0.00, and 67Zn's coupling and highest NQR line as 0.064 and 0.019 MHz. Only Vzz is given as a value, and it shows only that the gradient is near zero, since in a metal so small a one may be mostly the k-mesh's noise.", "The remaining notes are on the crystal's structure and ground state.", "The crystal lies 15 meV per atom above another structure of this formula, one built by analogy with a form of Sc₄Rh₃Pt, in space group R-3m."]}, "run_times": {"this_property": ["r²SCAN single point with electric field gradients (8 atoms, 3,610 k-points): 84 s on 4 vCPUs (Intel Xeon).", "r²SCAN single point with electric field gradients on a coarser k-mesh as a check (8 atoms, 1,734 k-points): 29 s on 4 vCPUs (Intel Xeon).", "r²SCAN single point (8 atoms, 768 k-points): 29 s on 4 vCPUs (Intel Xeon).", "Together these used 9.5 vCPU-minutes."]}}